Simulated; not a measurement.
{"formula": "Cu2Ga2Te3S", "space_group": "C2", "property": "dielectric response", "method": {"name": "r²SCAN perturbation theory for the field, and r²SCAN+rVV10 finite displacements for the vibrations, at 0 K", "program": "dft"}, "notes": ["In our tests on crystals that have gaps under 1.5 eV and no Pb or Bi, the electronic permittivity was up to 40% off.", "Our six compounds of Cu had electronic permittivities 15 to 38% too high.", "The indices and the reflectance, at normal incidence, hold well below the gap and above the vibrations, and the polarisability is by Clausius and Mossotti's relation. A single permittivity is a mean over directions, and the single index and the reflectance follow from the mean electronic permittivity. The principal indices are listed lowest first, and the birefringence is their spread.", "Tensors have x along a and y in the plane of a and b, and a Born tensor is that of the atom at its site's listed position, with a row for each direction of the field. An element's sites are numbered in the structure's order.", "The listed frequencies are harmonic, at Γ and transverse, with each degenerate set given once. Stability away from Γ wasn't calculated.", "The static permittivity is for a cell that keeps its shape, so it leaves out any part from a piezoelectric strain.", "The values leave out spin–orbit coupling.", "The remaining notes are on the crystal's structure and ground state.", "r²SCAN+rVV10 puts Cu's and Ag's filled d levels too high, so such a compound's gap is typically 0.6 to 1.1 eV too narrow, and can close."], "caution": "Some of these results are doubtful; see the notes after them.", "structure": {"cell": {"a": 12.885, "b": 5.837, "c": 5.816, "beta": 116.17}, "sites": [["Cu", "4c", 0.113, 0, 0.8357], ["Ga", "4c", 0.1194, 0.4545, 0.3866], ["Te", "2a", 0, 0.7312, 0], ["Te", "4c", 0.2495, 0.7221, 0.7656], ["S", "2b", 0, 0.2252, 0.5]], "relaxed_in": "r²SCAN+rVV10", "starting_structure": "a calculated one, made by putting other elements into a structure from the Materials Project or the Crystallography Open Database and relaxing it with the learned potential PET-OMat"}, "values": {"static_permittivity": 12.9, "electronic_permittivity": 10.7, "ionic_permittivity": 2.18, "refractive_index": 3.27, "principal_refractive_indices": [3.244, 3.251, 3.307], "birefringence": 0.063, "reflectance_below_the_gap": 0.282, "electronic_polarisability_Å3_per_formula_unit": 35.8, "static_permittivity_tensor": [[13.4, 0, 0.1], [0, 12.4, 0], [0.1, 0, 12.8]], "electronic_permittivity_tensor": [[10.9, 0, -0.1], [0, 10.6, 0], [-0.1, 0, 10.6]], "born_charges_e": [{"site": "Cu", "mean": 0.72, "tensor": [[0.75, 0.18, -0.08], [-0.01, 0.69, 0.18], [0.01, -0.07, 0.72]]}, {"site": "Ga", "mean": 2.63, "tensor": [[2.71, 0.12, 0.1], [-0.07, 2.55, 0.22], [0.01, -0.26, 2.63]]}, {"site": "Te1", "mean": -1.44, "tensor": [[-0.91, 0, -0.01], [0, -1.33, 0], [-0.03, 0, -2.07]]}, {"site": "Te2", "mean": -1.45, "tensor": [[-1.36, -0.44, -0.34], [-0.57, -1.58, -0.31], [-0.31, -0.17, -1.42]]}, {"site": "S", "mean": -2.36, "tensor": [[-3.28, 0, 0.64], [0, -1.98, 0], [0.62, 0, -1.81]]}], "infrared_active_frequencies_cm-1": [62, 65, 80, 83, 88, 90, 143, 146, 155, 156, 165, 171, 171, 184, 198, 207, 213, 218, 285, 306, 309], "permittivity_that_each_adds": [0.0, 0.02, 0.0, 0.14, 0.03, 0.01, 0.01, 0.02, 0.06, 0.0, 0.04, 0.09, 0.07, 0.04, 0.46, 0.0, 0.31, 0.18, 0.09, 0.16, 0.46], "other_optical_frequencies_cm-1": [], "highest_polar_longitudinal_frequency_cm-1": 329}, "ground_state": {"method": "r²SCAN+rVV10", "program": "dft", "energy_above_hull_meV_per_atom": 29, "magnetic_order": "none"}, "notes_on_the_results": {"notes": ["The least direct gap is only 0.81 eV in r²SCAN, whose gaps are usually too narrow, so the electronic permittivity and the figures that follow from it may be too large. In our tests r²SCAN's ε∞ was 7% above measurement in GaAs, but 29% in Cu₂O, whose band edge has d states.", "Of the 2.18 that the ions add to the mean permittivity, 0.46 comes from the vibration at 198 cm⁻¹ (kinetic energy 57% Ga and 42% Te), 0.46 from that at 309 cm⁻¹ (82% S and 17% Ga) and 0.31 from that at 213 cm⁻¹ (68% Ga and 32% Te). The lowest vibration that adds 0.1 or more is at 83 cm⁻¹ (37% Te, 34% Cu and 24% Ga), and adds 0.14. The polar vibrations' mean frequency, weighted by what each adds and taken over inverse squares, is 180 cm⁻¹. That leaves out those under 83 cm⁻¹, which together add only 0.02.", "The lowest optical vibration's kinetic energy is 45% Te, 40% Cu and 12% Ga, and the highest one's 82% S and 17% Ga."], "on_the_method": {"known_error": "In our tests against measurements, in r²SCAN, electronic permittivities over 5, in transition metals' compounds, were typically 16% too high (12 crystals), and static ones under 20 in those compounds were 13% off (10, mostly measured at room temperature)."}}, "run_times": {"this_property": ["r²SCAN+rVV10 finite-difference Γ-point phonons with their ground state (8 atoms, 135 k-points): 3.4 min on 16 vCPUs (AMD EPYC).", "r²SCAN DFPT permittivity and Born charges with their ground state (8 atoms, 135 k-points, 320-point k-mesh for the density and further k-points of its own for the field's response): 3.1 min on 16 vCPUs (AMD EPYC).", "Together these used 1.7 vCPU-hours."]}}